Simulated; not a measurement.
{"formula": "Nb3V3B4", "space_group": "Amm2", "property": "plasma frequency and Fermi velocity", "method": {"name": "r²SCAN", "program": "The DFT code and BoltzTraP2 26.3.1", "known_error": "In our tests on 28 metals, its plasma frequencies missed the measured ones by 13% in the median and were mostly too high, most of all in the magnets Fe and FeSn, at 1.7 and 2.6 times the measured."}, "notes": ["BoltzTraP2 interpolated the bands from 730 irreducible k-points. The sums over the Fermi surface are at 300 K, without spin–orbit coupling. The plasma frequency is Drude's, unscreened. All electrons are taken to have one mean free path λ, which isn't calculated. Correlations that make electrons heavier are left out."], "structure": {"cell": {"a": 3.2, "b": 8.426, "c": 8.379}, "sites": [["Nb", "2a", 0, 0, 0], ["Nb", "4d", 0, 0.1813, 0.3232], ["V", "2a", 0, 0, 0.6421], ["V", "4e", 0.5, 0.2463, 0.5729], ["B", "2b", 0.5, 0, 0.2136], ["B", "2b", 0.5, 0, 0.4375], ["B", "4e", 0.5, 0.1061, 0.8143]], "relaxed_in": "r²SCAN", "starting_structure": "a calculated one from the Alexandria database"}, "values": {"plasma_frequency_eV": 4.04, "rms_fermi_velocity_1e5_m_per_s": 4.66, "resistivity_times_mean_free_path_1e-16_ohm_m2": 14.8, "lowest_plasma_frequency_eV": 3.74, "highest_plasma_frequency_eV": 4.58, "resistivity_times_mean_free_path_along_best_axis_1e-16_ohm_m2": 11.9, "resistivity_times_mean_free_path_along_worst_axis_1e-16_ohm_m2": 17.1}, "ground_state": {"method": "r²SCAN", "program": "dft", "energy_above_hull_meV_per_atom": 30, "magnetic_order": "none"}, "notes_on_the_results": {"notes": ["The plasma frequency is 4.58 eV along a, 3.75 along c and 3.74 along b, with a root mean square of 4.04. On their own k-mesh, these sums have 0.33 states per eV and atom at the Fermi level.", "The resistivity times λ is 11.9 × 10⁻¹⁶ Ω m² along a, 16.6 along b and 17.1 along c, with a harmonic mean of 14.8."]}, "run_times": {"this_property": ["r²SCAN single point with band energies (10 atoms, 384 k-points, bands at 118 k-points): 24 s on 4 vCPUs (AMD EPYC).", "r²SCAN single point with band energies, 4 runs (10 atoms, 384 k-points): from 12 s (bands at 300 k-points) to 18 s (bands at 730 k-points) on 16 vCPUs (AMD EPYC), summing to 59 s.", "BoltzTraP2, band interpolation and Boltzmann transport, 3 runs (10 atoms): from 5 s (6 bands, 118 irreducible k-points) to 8 s (7 bands, 730 irreducible k-points) on 4 vCPUs (AMD EPYC), summing to 18 s.", "Together these used 19 vCPU-minutes."]}}